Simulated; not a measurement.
{"formula": "Hg2P2Se6", "space_group": "C2/c", "property": "point defect", "of": {"defect": "As on Se's site", "site": ["Se", "8f", 0.1279, 0.1996, 0.6124]}, "method": {"name": "r²SCAN+rVV10 supercell at one k-point, searched from several starting structures in PBEsol, corrected for its size, and set against HSE06's band edges", "program": "VASP 6.6.1, with our DFT code for the band edges and the permittivity, and pydefect 0.10.1 for the correction", "known_error": "Twenty-four acceptors' levels were 0.26 eV from measured ones on average, and mostly too deep, and localised holes were up to 0.8 eV too deep; formation energies were 0.5 eV off for Schottky and Frenkel pairs, nearly all in halides, and a like calculation of neutral oxygen vacancies was 0.8 eV off."}, "notes": ["Charges from +3 to −1 were calculated, in a supercell of 60 atoms whose images lie 11.4 Å apart. There, at one mean-value k-point, away from Γ, VASP relaxed 18 defect structures with PBEsol, and then, with r²SCAN+rVV10, the best at each charge that the defect held. A relaxation stops, often at its first step in the second functional, once it is predicted to gain under 4 meV more in the first or 8 meV in the second, and that gain is counted. One that runs out of steps may have up to 50 meV left. The size correction (after Kumagai and Oba) uses a static permittivity taken as 7.7 to 17.9 by axis. In our DFT code's perturbation theory with r²SCAN a polar vibration is too near zero in frequency to fix the permittivity, and that vibration is taken as real and very soft. Of three sites it is on the one that is lowest at a charge of −1, by 0.13 and 0.36 eV in PBEsol. Its other charges were started only there, and on another site its levels may differ.", "The remaining notes are on the crystal's structure and ground state.", "The gap in r²SCAN+rVV10 is typically 20 to 30% too narrow, by our tests."], "caution": "Some of these results are doubtful; see the notes after them.", "structure": {"cell": {"a": 6.572, "b": 11.445, "c": 13.691, "beta": 98.28}, "sites": [["Hg", "8f", 0.1765, 0.0918, 0.4393], ["P", "8f", 0.206, 0.2339, 0.9168], ["Se", "8f", 0.1188, 0.4186, 0.1227], ["Se", "8f", 0.1279, 0.1996, 0.6124], ["Se", "8f", 0.2142, 0.1096, 0.1583]], "relaxed_in": "r²SCAN+rVV10", "starting_structure": "a measured one from the Crystallography Open Database"}, "values": {"host_band_gap_eV": 1.9, "stable_charges": [3, 1, 0, -1], "transition_levels": [{"charges": "+3/+1", "above_valence_band_eV": 0.31, "below_conduction_band_eV": 1.59}, {"charges": "+1/0", "above_valence_band_eV": 0.48, "below_conduction_band_eV": 1.42}, {"charges": "0/-1", "above_valence_band_eV": 0.61, "below_conduction_band_eV": 1.28, "kind": "hole localised at the defect"}], "formation_energy_with_fermi_level_at_valence_band_top_eV": {"+3": -0.1, "+2": 0.36, "+1": 0.52, "0": 1.0, "-1": 1.61}, "formation_energy_with_fermi_level_in_mid_gap_eV": 0.67, "growth_for_these_energies": {"favours_the_defect": "most", "chemical_potentials_from_elements_at_0_K_eV": {"As": -0.02, "Se": -0.22}, "in_equilibrium_with": ["elemental P", "solid HgSe from the Materials Project", "solid As₂Se₃ from the Materials Project"]}, "unpaired_electrons": {"+3": 0, "+1": 0, "0": 1, "-1": 0}}, "ground_state": {"method": "r²SCAN+rVV10", "program": "our DFT code", "energy_above_hull_meV_per_atom": 0, "magnetic_order": "none"}, "notes_on_the_results": {"notes": ["Aligned by the mean electrostatic potential, HSE06's valence-band top lies 0.25 eV below r²SCAN+rVV10's, and its conduction-band bottom 0.24 eV above r²SCAN+rVV10's, whose gap is 1.40 eV with the supercell's settings. These values leave out spin–orbit coupling, which narrows the ground state's gap by 0.04 eV. Unless it is said below, a deep level stays put while those edges move, so its depth changes by that edge's shift.", "The level (+3/+1) takes more than one electron at once (negative U), and there the charge +2 lies 0.15 eV higher. At the level (0/−1) the hole is localised on and around one As (one with 2 Hg and 1 P neighbours). Its energy is taken from the orbital that it empties, in the distorted cell with that orbital filled, since r²SCAN would spread it out, and moves with the valence-band top from r²SCAN to HSE06. In our tests holes that spread this far over their neighbours came out 0.2 to 0.3 eV too deep in a cell of the usual size.", "At a charge of −1, it has 1 P at 2.28 Å and 2 Hg at 2.57 Å, where Se had 1 P at 2.21 Å and 1 Hg at 2.73 Å. At a charge of +1, it has 2 Se at 2.54 Å, 1 Hg at 2.60 Å and 1 P at 3.01 Å, where Se had 1 P at 2.21 Å, and lies 1.2 Å off the site, and 2 Hg atoms have moved 1.3 to 1.5 Å off their sites. At a charge of +3, it has 3 Se at 2.43 to 2.54 Å, where Se had 1 P at 2.21 Å (of which 1 P is now 3.71 Å away), and lies 1.9 Å off the site, and one Hg atom has moved 1.2 Å away from the defect's site. At a charge of 0 the defect has the localised hole. 28% of its orbital is on one As, with 29% in all on two Se and 8% on one Hg nearby. The As's bond to P, of 2.28 Å, lengthens by 0.03 Å, and its 2 bonds to Hg, of 2.57 Å, lengthen by 0.03 Å.", "The following capture's numbers are only for information, and aren't settled, since the carrier is loosely trapped, and in GaN such a one's emission came out 0.8 eV too low. At a charge of 0 the defect can capture an electron from the conduction-band bottom, which frees 1.28 eV. The atoms then move, by 6.0 amu^½ Å in mass-weighted distance, and give 0.29 eV to phonons, so the emission peaks at 0.99 eV. Of that relaxation, 0.07 eV is the correction for the cell's size, mostly for the ions' polarisation beyond it. The motion and its forces are only those within the cell. By the forces that set off that motion, the phonons' mean energy is 24 meV, and so the Huang–Rhys factor is 12. That makes the band 0.20 eV wide at half its height in the cold, and 0.30 eV at 300 K. The two states' parabolas cross 0.86 eV up, which is the classical barrier to capture without light. Any error in HSE06's gap passes into these energies.", "At a charge of +3 at least one starting structure didn't settle, or rearranged the whole cell, and is left out.", "With the Fermi level less than 0.03 eV above the valence-band top, or less than 0.28 eV below the conduction-band bottom, its energy is below zero, so it would form until it had pushed the Fermi level back.", "The charge 0 is stable by only 0.07 eV, which is within this method's error, so it may not be stable at all. Only the nearest neighbours are listed, so longer bonds may be left out."]}, "run_times": {"this_property": ["Our DFT code, r²SCAN single point (20 atoms, 24 k-points): 17 s on 4 vCPUs (AMD EPYC).", "Our DFT code, r²SCAN single point (20 atoms, 105 k-points): 13 s on 16 vCPUs (AMD EPYC).", "Our DFT code, r²SCAN single point with band energies, 3 runs (20 atoms): from 7 s (45 k-points, bands at 4 k-points) to 27 s (24 k-points, bands at 67 k-points) on 16 vCPUs, summing to 53 s.", "Our DFT code, r²SCAN single point with band energies, 2 runs (20 atoms, 24 k-points): 19 s (bands at 5 k-points) and 24 s (bands at 8 k-points) on 4 vCPUs (AMD EPYC).", "Our DFT code, HSE06 single point with band energies (20 atoms, 30 k-points, bands at 4 k-points): 3.0 min on 32 vCPUs (Intel Xeon).", "Our DFT code, r²SCAN DFPT Γ-point phonons, permittivity and Born charges with their ground state (20 atoms, 50 k-points, further k-points of its own for the field's response): 1.8 min on 16 vCPUs (AMD EPYC).", "pydefect, finite-size charge corrections, 38 runs: 1 to 6 s each on 4 vCPUs, summing to 2.0 min.", "Its runs, timed or not, include those on the perfect crystal, and any on an element, but not those behind its hull of competing phases."]}}